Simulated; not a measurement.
{"formula": "Mg6IrIn2", "space_group": "Immm", "property": "electric field gradients and quadrupole couplings", "method": {"name": "r²SCAN", "program": "dft", "known_error": "These runs use's own PAW data, which differ from the ground state's."}, "notes": ["The gradients are for atoms at rest. Vzz is the tensor's principal value of largest size. A coupling is the size of eQVzz/h, for the isotope's tabulated quadrupole moment Q (Stone, IAEA, INDC(NDS)-0833, 2021). A site's number counts its element's sites in the structure's order.", "Spin–orbit coupling is left out, which can move the gradients at and beside Ir and In. In our tests it moved some heavy elements' by next to nothing, and Bi's in Bi₂Se₃ by over half."], "caution": "Some of these results are doubtful; see the notes after them.", "values": {"sites": {"Mg1": {"Vzz_1e21_V_per_m2": -2.05, "asymmetry": 0.69, "isotope": "25Mg", "quadrupole_coupling_size_MHz": 9.85, "highest_NQR_line_MHz": 2.74}, "Mg2": {"Vzz_1e21_V_per_m2": -1.25, "asymmetry": 0.84, "isotope": "25Mg", "quadrupole_coupling_size_MHz": 6.01, "highest_NQR_line_MHz": 1.63}, "Ir": {"Vzz_1e21_V_per_m2": -6.67, "asymmetry": 0.06, "Vzz_axis": "along b", "isotope": "191Ir", "quadrupole_coupling_size_MHz": 132, "highest_NQR_line_MHz": 65.8}, "In": {"Vzz_1e21_V_per_m2": -7.89, "asymmetry": 0.67, "isotope": "115In", "quadrupole_coupling_size_MHz": 147, "highest_NQR_line_MHz": 23.6}}}, "structure": {"cell": {"a": 4.846, "b": 8.033, "c": 9.896}, "sites": [["Mg", "4g", 0, 0.1742, 0], ["Mg", "8l", 0, 0.201, 0.3501], ["Ir", "2b", 0, 0.5, 0.5], ["In", "4j", 0.5, 0, 0.2976]], "relaxed_in": "r²SCAN", "starting_structure": "a calculated one from the Alexandria database"}, "ground_state": {"method": "r²SCAN", "program": "dft", "energy_above_hull_meV_per_atom": 109, "magnetic_order": "none"}, "notes_on_the_results": {"notes": ["By Löwdin's projections in the DFT code, Ir's d orbitals hold 8.67 electrons, and dxy + dx²−y² − (dxz + dyz)/2 − dz² is +0.01, with z along the axis of Vzz. These counts move charge from anions to cations, so they compare only between sites with like neighbours, and to about 0.03 electron. A positive imbalance makes Vzz more positive, but uneven p orbitals, which aren't counted, often outweigh it.", "The gradient at Ir is less sure than the known error says.", "At Mg1, Mg2 and In, a coarser mesh of k-points may change the gradient by up to a quarter, or by 0.04 × 10²¹ V/m² where it is small.", "Where the asymmetry is near 1, Vzz's sign and axis say little.", "The remaining notes are on the crystal's structure and ground state.", "The crystal lies 109 meV per atom above another structure of this formula, one built by analogy with a form of Mg₆RhIn₂, in space group P-62m."]}, "run_times": {"this_property": ["r²SCAN single point with electric field gradients (9 atoms, 2,304 k-points): 74 s on 4 vCPUs (Intel Xeon).", "r²SCAN single point with electric field gradients on a coarser k-mesh as a check (9 atoms, 1,215 k-points): 2.2 min on 4 vCPUs (Intel Xeon).", "r²SCAN single point (9 atoms, 540 k-points): 14 s on 4 vCPUs (AMD EPYC).", "Together these used 15 vCPU-minutes."]}}